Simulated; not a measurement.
{"formula": "NiMn2S4", "space_group": "Fd-3m", "property": "band gap", "method": {"name": "HSE06, without phonons or spin–orbit coupling", "program": "dft", "known_error": "In our tests HSE06 and r²SCAN disagreed on which magnets are half-metals, as on Co₂MnSi and Co₂FeSi, and we have no test of one spin's gap against measurement."}, "notes": ["HSE06 exaggerates a metal's splitting of the spins, and can make a half-metal of one that really has no such gap, or no moments.", "The calculation keeps the crystal's symmetry, so it could miss a gap that needs orbitals or charges to order, or atoms to pair.", "The remaining notes are on the crystal's structure and ground state.", "Without a U, r²SCAN can turn an insulating sulfide or selenide with moments into a metal, as r²SCAN did GaV₄S₈ in our tests, though most such metals had no gap in HSE06 either.", "r²SCAN can give a metal moments that are too large, or that the real one lacks, and can choose the wrong order."], "caution": "Some of these results are doubtful; see the notes after them.", "structure": {"origin_choice": 2, "cell": {"a": 9.809}, "sites": [["Ni", "8a", 0.125, 0.125, 0.125], ["Mn", "16d", 0.5, 0.5, 0.5], ["S", "32e", 0.2543, 0.2543, 0.2543]], "relaxed_in": "r²SCAN", "starting_structure": "a calculated one, made by putting other elements into a structure from the Materials Project or the Crystallography Open Database and relaxing it with the learned potential PET-OMat"}, "values": {"band_gap_eV": 0.0, "gap_of_one_spin_eV": 1.7}, "ground_state": {"method": "r²SCAN", "program": "dft", "energy_above_hull_meV_per_atom": 3, "band_gap_eV": 0.0, "magnetic_order": "ferrimagnetic"}, "notes_on_the_results": {"notes": ["It is a half-metal in HSE06: the minority spin has a gap of 1.70 eV, with the Fermi level about 0.6 eV above the gap's lower edge.", "HSE06's state is the lower of two that were found with the d or f orbitals filled differently, by 1 meV per atom.", "In r²SCAN it is a half-metal too.", "The remaining notes are on the crystal's structure and ground state.", "Learned potentials relaxed some other structures of this formula and put them higher, and DFT didn't calculate them, so one may still be lower."]}, "run_times": {"this_property": ["HSE06 single point with band energies, 2 runs (14 atoms, 4×4×4 k-mesh, bands at 2 k-points, spin-polarised): 3.5 to 3.7 min each on 16 vCPUs (AMD EPYC).", "PBEsol+U single point (14 atoms, 16 k-points, spin-polarised): 13 s on 4 vCPUs (Intel Xeon Platinum 8259CL).", "PBEsol+U search for the lowest filling of the orbitals (14 atoms, 16 k-points, spin-polarised, light settings): 1.7 min on 4 vCPUs (Intel Xeon Platinum 8175M).", "PBEsol+U single point, 6 runs (14 atoms, 16 k-points, spin-polarised): 4 to 17 s each on 4 vCPUs, summing to 54 s.", "Together these used 2.1 vCPU-hours."]}}